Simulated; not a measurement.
{"formula": "YSn2Se4", "space_group": "Cmcm", "property": "relaxed structure and formation energy", "method": {"name": "r²SCAN+rVV10", "program": "dft"}, "notes": ["A learned potential took the relaxation's first steps, and DFT finished it. No distortion of lower symmetry was looked for, except any that an order of spins or orbitals brings, so the crystal may be unstable against one.", "The values with spin–orbit coupling rest on a further run, with no atom moved. All the others leave it out.", "The hull is built from a list of measured and predicted phases of these elements, in the same method. Most of those were relaxed by a learned potential and then loosely by DFT, which in a few left the potential's cell as it was.", "In our tests the cohesive energies of 22 transition metals missed by 0.4 eV per atom on average, and a compound carries its elements' errors in proportion.", "The states at the Fermi level are averaged over about 0.1 eV.", "A label such as Se1 counts that element's sites, in the structure's order.", "The formation energy is relative to hcp Y (ferromagnetic in r²SCAN+rVV10, unlike the real metal; the moments lower that metal by about 40 meV per Y atom), grey Sn and trigonal Se.", "Our list of phases has no other structure of this formula, so none was compared."], "structure": {"cell": {"a": 3.952, "b": 13.531, "c": 13.739}, "sites": [["Y", "4c", 0, 0.1124, 0.25], ["Sn", "8f", 0, 0.3672, 0.0665], ["Se", "4a", 0, 0, 0], ["Se", "4c", 0, 0.4627, 0.25], ["Se", "8f", 0, 0.2841, 0.626]], "relaxed_in": "r²SCAN+rVV10", "before_relaxation": {"source": "a calculated one from the Alexandria database", "space_group": "Cmcm", "cell": {"a": 3.99, "b": 13.792, "c": 13.842}, "sites": [["Y", "4c", 0, 0.1133, 0.25], ["Sn", "8f", 0, 0.3673, 0.0668], ["Se", "4a", 0, 0, 0], ["Se", "4c", 0, 0.4655, 0.25], ["Se", "8f", 0, 0.2853, 0.6269]]}}, "values": {"formation_energy_eV_per_atom": -0.987, "energy_above_hull_meV_per_atom": 96, "cohesive_energy_eV_per_atom": 4.14, "band_gap_eV": 0.0, "states_at_fermi_level_per_eV_per_atom": 0.35, "unenhanced_sommerfeld_coefficient_mJ_per_K2_per_mol_of_atoms": 0.84, "density_g_per_cm3": 5.81, "volume_Å3_per_atom": 26.24, "magnetic_order": "none", "formation_energy_with_spin_orbit_eV_per_atom": -0.98, "band_gap_with_spin_orbit_eV": 0.0, "states_at_fermi_level_with_spin_orbit_per_eV_per_atom": 0.36, "dimensions_of_bonding": 3, "is_polar": false, "nearest_neighbours_Å": {"Sn–Se": 2.82, "Y–Se": 2.83}, "neighbours": {"Y": "8 Se (2 at 2.83, 4 at 2.96 and 2 at 3.76 Å)", "Sn": "6 Se at 2.82 to 2.96 Å [SnSe₆ octahedron, angles 84 to 94°]", "Se1": "4 Sn at 2.82 Å and 2 Y at 3.76 Å", "Se2": "2 Y at 2.83 Å and 2 Sn at 2.83 Å", "Se3": "3 Sn (1 at 2.87 and 2 at 2.96 Å) and 2 Y at 2.96 Å"}, "shortest_distances_of_other_pairs_Å": {"Y–Y": 3.95, "Sn–Sn": 3.95}, "lowest_mixture_of_other_formulas": [{"formula": "SnSe", "space_group": "Pnma", "share_of_atoms": 0.429, "formation_energy_eV_per_atom": -0.478, "structure_is_from": "the Materials Project"}, {"formula": "Y2Se3", "space_group": "Fddd", "share_of_atoms": 0.357, "formation_energy_eV_per_atom": -2.192, "structure_is_from": "the Materials Project"}, {"formula": "SnSe2", "space_group": "P-3m1", "share_of_atoms": 0.214, "formation_energy_eV_per_atom": -0.443, "structure_is_from": "the Materials Project"}], "energy_above_that_mixture_meV_per_atom": 96}, "notes_on_the_results": {"notes": ["Through its 8 Se, Y shares faces with 2 Y, edges with 10 Sn, and corners with 2 Y and 4 Sn. Through its 6 Se, Sn shares edges with 5 Y and 5 Sn, and corners with 2 Y and 3 Sn (Sn–Se–Sn 126 to 180°).", "No lower state came from starting with parallel spins."], "on_the_method": {"known_error": "On compounds with a large volume per atom in our tests, it missed measured formation enthalpies by 0.06 eV per atom and volumes by 1.7% on average. Its competing phases and elements may have used any of our builds. Put on one zero, their energies agreed within 0.13 meV per atom in nine of ten, but about one magnetic run in fifty ended in another state."}}, "run_times": {"relaxation_and_ground_state": ["The learned potential PET-MAD, first guess at the structure, which DFT may not use (14 atoms): 18 s on 4 vCPUs (Intel Xeon).", "r²SCAN+rVV10 single point, 2 runs (14 atoms): 23 s (96 k-points, light settings) and 27 s (24 k-points, spin-polarised) on 4 vCPUs (Intel Xeon).", "r²SCAN+rVV10 single point, 3 runs (14 atoms): from 14 s (96 k-points, spin-polarised, light settings) to 21 s (324 k-points) on 16 vCPUs (Intel Xeon), summing to 52 s.", "r²SCAN+rVV10 relaxation (14 atoms, 96 k-points, 8 steps): 34 s on 16 vCPUs (Intel Xeon).", "r²SCAN+rVV10 single point with band energies (14 atoms, 180 k-points, bands at 124 k-points): 29 s on 16 vCPUs (Intel Xeon).", "r²SCAN+rVV10 single point with density of states (14 atoms, 96 k-points, 768-point k-mesh for the density of states): 21 s on 16 vCPUs (Intel Xeon).", "r²SCAN+rVV10+SOC single point with density of states (14 atoms, 96 k-points, 768-point k-mesh for the density of states): 44 s on 16 vCPUs (AMD EPYC).", "Together these used 53 vCPU-minutes."]}}